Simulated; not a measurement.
{"formula": "TiPd5Au4", "space_group": "C2/m", "property": "plasma frequency and Fermi velocity", "method": {"name": "r²SCAN", "program": "The DFT code and BoltzTraP2 26.3.1", "known_error": "In our tests on 28 metals, its plasma frequencies missed the measured ones by 13% in the median and were mostly too high, most of all in the magnets Fe and FeSn, at 1.7 and 2.6 times the measured."}, "notes": ["BoltzTraP2 interpolated the bands from 1016 irreducible k-points. The sums over the Fermi surface are at 300 K, without spin–orbit coupling. The plasma frequency is Drude's, unscreened. All electrons are taken to have one mean free path λ, which isn't calculated. Correlations that make electrons heavier are left out."], "values": {"plasma_frequency_eV": 3.63, "rms_fermi_velocity_1e5_m_per_s": 4.43, "resistivity_times_mean_free_path_1e-16_ohm_m2": 18.3, "lowest_plasma_frequency_eV": 3.02, "highest_plasma_frequency_eV": 4.28, "resistivity_times_mean_free_path_along_best_axis_1e-16_ohm_m2": 15.5, "resistivity_times_mean_free_path_along_worst_axis_1e-16_ohm_m2": 22.4}, "structure": {"cell": {"a": 14.522, "b": 3.947, "c": 5.63, "beta": 100.64}, "sites": [["Ti", "2a", 0, 0, 0], ["Pd", "2c", 0, 0, 0.5], ["Pd", "4i", 0.1995, 0, 0.6062], ["Pd", "4i", 0.4073, 0, 0.1872], ["Au", "4i", 0.1986, 0, 0.1029], ["Au", "4i", 0.4002, 0, 0.6887]], "relaxed_in": "r²SCAN", "starting_structure": "a calculated one from the Alexandria database"}, "ground_state": {"method": "r²SCAN", "program": "dft", "energy_above_hull_meV_per_atom": 44, "magnetic_order": "none"}, "notes_on_the_results": {"notes": ["The plasma frequency is 4.28 eV at 3° from c, 3.47 along b and 3.02 at 3° from the normal to the bc plane, with a root mean square of 3.63. On their own k-mesh, these sums have 0.41 states per eV and atom at the Fermi level.", "The resistivity times λ is 15.5 × 10⁻¹⁶ Ω m² at 6° from c, 18.2 along b and 22.4 at 6° from the normal to the bc plane, with a harmonic mean of 18.3."]}, "run_times": {"this_property": ["r²SCAN single point with band energies, 5 runs (10 atoms, 280 k-points): from 8 s (bands at 148 k-points) to 32 s (bands at 384 k-points) on 16 vCPUs, summing to 78 s.", "BoltzTraP2, band interpolation and Boltzmann transport, 3 runs (10 atoms, 4 bands): from 4 s (148 irreducible k-points) to 6 s (1,016 irreducible k-points) on 4 vCPUs (AMD EPYC), summing to 15 s.", "Together these used 22 vCPU-minutes."]}}